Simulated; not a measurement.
{"formula": "Ca2ZnRhO6", "space_group": "C2/m", "property": "band gap and magnetic moments under pressure", "method": {"name": "r²SCAN, from cells of slightly less and more volume with the shape and atoms relaxed, at 0 K", "program": "dft", "known_error": "In our tests of r²SCAN on nine mostly stiff crystals without moments, the gap's dE/d ln V was on average 1.0 eV from the measured one and its dE/dP 7 meV per GPa, though a soft crystal's error per GPa can be many times that, and those tests say nothing of a magnet's slopes."}, "notes": ["The remaining notes are on the crystal's structure and ground state.", "r²SCAN can choose the wrong magnetic order, or give one to a crystal that really has none."], "caution": "The crystal's structure or ground state is in some doubt; see the notes after the results.", "structure": {"cell": {"a": 9.393, "b": 5.427, "c": 5.498, "beta": 124.91}, "sites": [["Ca", "4i", 0.2493, 0, 0.7325], ["Zn", "2a", 0, 0, 0], ["Rh", "2d", 0, 0.5, 0.5], ["O", "4i", 0.2616, 0, 0.163], ["O", "8j", 0.0555, 0.2537, 0.3151]], "relaxed_in": "r²SCAN", "starting_structure": "a calculated one from the Alexandria database"}, "values": {"gap_slope_with_pressure_meV_per_GPa": -7.6, "gap_slope_with_log_volume_eV": 1.11, "least_direct_gap_slope_with_log_volume_eV": 1.61, "log_moment_slope_with_log_volume": 0.2, "hydrostatic_bulk_modulus_GPa": 146}, "ground_state": {"method": "r²SCAN", "program": "dft", "energy_above_hull_meV_per_atom": 70, "band_gap_eV": 0.41, "magnetic_order": "antiferromagnetic"}, "notes_on_the_results": {"notes": ["With 2% less and more volume (steps of 0.02 in ln V), and the shape and atoms relaxed, in the same magnetic order, the pressure changes by +3.08 and −2.78 GPa, which is a bulk modulus of 146 GPa. Each 1% of volume changes a by 0.35%, b by 0.37% and c by 0.18%, and the angles too.", "The r²SCAN gap changes by −22 meV when squeezed and by +22 meV when stretched, so dE/d ln V is 1.11 eV and dE/dP is −7.6 meV per GPa.", "The least direct gap changes by −33 meV when squeezed and by +31 meV when stretched, so its dE/d ln V is 1.61 eV and its dE/dP is −11.0 meV per GPa.", "The integral of the spin density's size, which is 0.28 μB per atom, changes by −0.39% when squeezed and by +0.39% when stretched, so d ln m/d ln V is 0.20.", "The remaining notes are on the crystal's structure and ground state.", "Without a U, the gap in r²SCAN of a compound with moments on an open d shell can be several times too narrow.", "The ground state leaves out spin–orbit coupling, which is strong on Rh, and can change or remove the moments, and with them the order and any gap."]}, "run_times": {"this_property": ["r²SCAN relaxation in a fixed cell, 9 runs (20 atoms, 180 k-points, spin-polarised): from 33 s (4 steps) to 1.8 min (5 steps) on 16 vCPUs, summing to 10 min.", "r²SCAN single point with band energies, 3 runs (20 atoms, 180 k-points, bands at 96 k-points, spin-polarised): 27 to 58 s each on 16 vCPUs (Intel Xeon), summing to 2.2 min.", "Together these used 3.3 vCPU-hours."]}}